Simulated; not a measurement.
{"formula": "InAl3As4", "space_group": "P-43m", "property": "a dopant's or impurity's charge states, levels and formation energy", "of": {"defect": "Ge on As's site"}, "series": ["Guests on As's site in InAl3As4 (P-43m)", "Ge on As's site in different crystals"], "results": {"r²SCAN": {"method": {"name": "r²SCAN supercell at one k-point, searched from several starting structures in PBEsol, corrected for its size, and set against HSE06's band edges, with the energies of the states that are stable or nearly so from a larger supercell of 96 atoms", "program": "VASP 6.6.1 for the supercells and the alignment of the band edges, and our DFT code for the host's permittivities, gap in HSE06 and competing phases, with our own scripts for the search, the relaxations and the size correction", "known_error": "As it's run here, 23 levels of single acceptors were 0.20 eV from measured ones on average, or 48% of their mean depth, and mostly too deep. It gave no value for 1 more, which may be the harder ones. The tests of the method as it's run here weren't blind: the calculation, and our rules for which values count, were refined after results on those cases had been seen, though nothing was fitted to them. With earlier builds and no larger supercell, a blind test missed our pass mark on 15 acceptors, whose depths were 0.20 eV from measured ones on average (75% of the mean depth), and mostly too large. Formation energies were checked only for 8 interstitial 3d metals in Si, and were 0.43 eV (16%) from measured ones on average, and mostly too low.", "formation_energies": "They are VASP's, all lowered by 0.01 eV, which is our DFT code's difference from it on single points at a charge of −1, each with its own elements. That is because VASP's PAW files here are lighter."}, "values": {"host_band_gap_in_HSE06_eV": 2.15, "stable_charges": [0, -1], "transition_levels": [{"charges": "0/-1", "above_valence_band_eV": 0.49, "below_conduction_band_eV": 1.66}], "formation_energy_with_fermi_level_at_valence_band_top_eV": {"+1": 1.29, "0": 1.29, "-1": 1.78}, "formation_energy_with_fermi_level_in_mid_gap_eV": 0.7, "growth_for_these_energies": {"favours_the_defect": "most", "chemical_potentials_from_elements_at_0_K_eV": {"Ge": 0.0, "As": -0.78}, "in_equilibrium_with": ["the phases into which the crystal would decompose, in its place", "elemental Ge", "elemental In", "solid InAs from the Materials Project"]}, "unpaired_electrons": {"0": 1, "-1": 0}, "capture_of_a_carrier": {"charge_before": 0, "captures": "electron", "zero_phonon_line_eV": 1.66, "relaxation_energy_eV": 0.22, "mean_phonon_energy_meV": 28, "huang_rhys_factor": 7.7, "classical_barrier_to_nonradiative_capture_eV": 2.37, "emission_peak_if_radiative_eV": 1.44, "emission_width_at_300_K_eV": 0.26}}, "bader_charges": {"method": "Bader's partition of r²SCAN's density in our DFT code, on VASP's structures and spins, in units of e. They are usually much smaller than formal charges.", "by_the_cell's_charge": {"0": {"guest": -1.69, "atom_that_it_replaces": -1.78, "nearest_neighbours": [{"element": "In", "count": 1, "mean_charge": 0.74, "in_the_perfect_crystal": 0.83}, {"element": "Al", "count": 3, "mean_charge": 2.04, "in_the_perfect_crystal": 2.09}]}, "−1": {"guest": -1.88, "atom_that_it_replaces": -1.78, "nearest_neighbours": [{"element": "In", "count": 1, "mean_charge": 0.69, "in_the_perfect_crystal": 0.83}, {"element": "Al", "count": 3, "mean_charge": 2.03, "in_the_perfect_crystal": 2.09}]}}}, "second_code": {"method": "Our DFT code repeated the stable states in r²SCAN as single points on VASP's structures and spins, with its own PAW files and its own energies of the elements. It then searched each for a lower electronic state, with the spin free and the atoms held. The structures, the band edges, any change in a larger supercell and any hydrogen-like estimate are taken from the first calculation, so those aren't checked.", "levels_above_valence_band": {"(0/−1)": {"VASP_eV": 0.49, "dft_eV": 0.48, "difference_as_percent_of_the_gap": -0.2}}, "formation_energy_from_the_elements_in_mid_gap": {"VASP_eV": 1.49, "dft_eV": 1.48, "difference_as_percent": -1.0}, "search_by_charge": {"0": "It found no state more than 0.05 eV lower.", "−1": "It found no state more than 0.05 eV lower."}}, "g0w0": {"method": "Our DFT code ran G₀W₀ from r²SCAN, without spin–orbit coupling, on the host's own cell, with a k-mesh of 3×3×3, and on the defect's closed shells, with the supercell's 48 sites and one k-point. A closed shell's quasiparticle gives the level with the atoms held, and our own code corrects that for the cell's size, taking its charge as a point. VASP's energy of the relaxation that follows is added where an electron leaves, and subtracted where one arrives. A level that takes several electrons at once is the mean of its steps. These levels weren't converged in the cell's size or checked against measurements, and a d or f level can depend strongly on the functional from which G₀W₀ starts.", "host's_gap_eV": 2.34, "levels": {"(0/−1)": {"r²SCAN's_level_as_percent_of_HSE06's_gap": 23, "G₀W₀'s_level_above_its_valence_band_eV": 0.5, "as_percent_of_its_gap": 21, "steps": [{"from_charge": -1, "to_charge": 0, "G₀W₀'s_level_with_the_atoms_held_eV": 0.29, "r²SCAN's_relaxation_energy_eV": 0.18, "change_in_a_larger_supercell_eV": 0.02}]}}}}, "HSE06": {"method": {"name": "HSE06 supercell at one k-point, with the atoms relaxed from where r²SCAN left them after a search in PBEsol, and corrected for its size, with r²SCAN's changes of energy in a larger supercell of 96 atoms", "program": "Our DFT code, after the semilocal runs in VASP 6.6.1, with our own scripts for the search, the relaxations and the size correction", "known_error": "As it's run here, 22 levels of single acceptors were 0.12 eV from measured ones on average, or 29% of their mean depth. It gave no value for 2 more, which may be the harder ones. The tests of the method as it's run here weren't blind: the calculation, and our rules for which values count, were refined after results on those cases had been seen, though nothing was fitted to them."}, "values": {"host_band_gap_eV": 2.15, "stable_charges": [1, 0, -1], "transition_levels": [{"charges": "+1/0", "above_valence_band_eV": 0.01, "below_conduction_band_eV": 2.14}, {"charges": "0/-1", "above_valence_band_eV": 0.43, "below_conduction_band_eV": 1.72}], "capture_of_a_carrier": {"charge_before": 0, "captures": "electron", "zero_phonon_line_eV": 1.72, "relaxation_energy_eV": 0.29, "mean_phonon_energy_meV": 28, "huang_rhys_factor": 10.5, "classical_barrier_to_nonradiative_capture_eV": 1.75, "emission_peak_if_radiative_eV": 1.43, "emission_width_at_300_K_eV": 0.3}}}, "DD-RSH-CAM": {"method": {"name": "DD-RSH-CAM supercell at one k-point, with the atoms relaxed from where r²SCAN left them after a search in PBEsol, and corrected for its size, with r²SCAN's changes of energy in a larger supercell of 96 atoms", "program": "Our DFT code, after the semilocal runs in VASP 6.6.1, with our own scripts for the search, the relaxations and the size correction", "known_error": "As it's run here, 20 levels of single acceptors were 0.53 eV from measured ones on average, or 122% of their mean depth, and mostly too deep. We count that as a miss. It gave no value for 4 more, which may be the harder ones. The tests of the method as it's run here weren't blind: the calculation, and our rules for which values count, were refined after results on those cases had been seen, though nothing was fitted to them."}, "values": {"host_band_gap_eV": 2.26, "stable_charges": [1, 0, -1], "transition_levels": [{"charges": "+1/0", "above_valence_band_eV": 0.09, "below_conduction_band_eV": 2.17}, {"charges": "0/-1", "above_valence_band_eV": 0.52, "below_conduction_band_eV": 1.74}], "capture_of_a_carrier": {"charge_before": 0, "captures": "electron", "zero_phonon_line_eV": 1.74, "relaxation_energy_eV": 0.28, "mean_phonon_energy_meV": 28, "huang_rhys_factor": 10.2, "emission_peak_if_radiative_eV": 1.46, "emission_width_at_300_K_eV": 0.3}}}}, "formation_energy_from_the_elements_in_mid_gap": {"about": "The guest comes from its element at 0 K, and any atom that it replaces returns to its own, so no compound limits their chemical potentials. The Fermi level is in the middle of HSE06's gap, and each method has its own lowest charge there. The elements have r²SCAN's structures and magnetic orders in each method, but for weak moments and moves worth under 0.05 eV, and any change that r²SCAN found in a larger supercell is added in each. Unless it's noted otherwise, the r²SCAN and rev-vdW-DF2 values are VASP's, shifted by our DFT code's difference from it on single points in r²SCAN. The HSE06 value comes from the same code and supercells as its levels, with no dispersion forces. The rev-vdW-DF2 value comes from single points in VASP on r²SCAN's structures and spins, at each charge within 0.5 eV of the lowest in r²SCAN. HSE06's and rev-vdW-DF2's formation energies haven't been checked against measurements.", "r²SCAN": {"program": "VASP, shifted towards our DFT code", "charge": -1, "energy_eV": 1.48}, "HSE06": {"program": "our DFT code", "charge": -1, "energy_eV": 1.49, "by_charge_with_fermi_level_at_valence_band_top_eV": {"+1": 2.12, "0": 2.14, "−1": 2.56}}, "rev-vdW-DF2": {"program": "VASP, shifted towards our DFT code", "charge": -1, "energy_eV": 1.27}, "agreement": {"on_the_sign": "they agree", "spread_eV": 0.22, "spread_as_percent_of_the_mean_size": 16}}, "explaining_quantities": {"about": "These are for the first supercell, and the charges that came out stable, except those whose energy is only an estimate. Each functional relaxes from the last one's structure, and stops once it's predicted to gain under 8 meV more (16 in r²SCAN, after its first step), so distances may be a few hundredths of an Å off its own minimum, or still the last one's. One k-point can split bonds that should be equal, by as much as 6% for a soft centre in a narrow gap, and so a splitting of that size doesn't show a real distortion. A guest's move off its site may be false too. Orbitals are Kohn–Sham ones at the supercell's one k-point, which misses the band edges, and count from that functional's own valence-band top with no correction for the cell's charge, so they aren't transition levels. The nearest atoms needn't all be bonded.", "host_band_edges_on_r²SCAN's_structure_with_the_mean_potentials_aligned": {"r²SCAN": {"valence_band_top_eV": 0.0, "conduction_band_bottom_eV": 1.87}, "HSE06": {"valence_band_top_eV": -0.21, "conduction_band_bottom_eV": 1.94}}, "host_static_permittivity_in_r²SCAN_principal_values": [11.2, 11.2, 11.2], "r²SCAN": {"moments_and_shares": "within VASP's atomic spheres", "nearest_atoms_of_the_replaced_atom_Å": {"Al": [2.47, 2.47, 2.47], "In": [2.61]}, "by_charge": {"0": {"no_atom_moved_in_this_functional": true, "nearest_atoms_Å": {"Al": [2.46, 2.46, 2.47], "In": [2.7]}, "guest_off_its_site_Å": 0.09, "largest_move_of_a_host_atom_Å": 0.08, "the_cell's_moment_μB": 1, "moment_on_the_guest_μB": 0.19, "highest_filled_orbital": {"eV": -0.24, "percent_on_the_guest": 20}, "lowest_empty_orbital": {"eV": 0.27, "percent_on_the_guest": 29}}, "-1": {"no_atom_moved_in_this_functional": true, "nearest_atoms_Å": {"Al": [2.43, 2.44, 2.44], "In": [2.55]}, "guest_off_its_site_Å": 0.04, "largest_move_of_a_host_atom_Å": 0.1, "the_cell's_moment_μB": 0, "highest_filled_orbital": {"eV": 0.03, "percent_on_the_guest": 26}, "lowest_empty_orbital": {"eV": 2.3, "percent_on_the_guest": 1}}}}, "HSE06": {"moments_and_shares": "Hirshfeld's and Voronoi's, in our DFT code", "nearest_atoms_of_the_replaced_atom_Å": {"Al": [2.47, 2.47, 2.47], "In": [2.6]}, "by_charge": {"+1": {"nearest_atoms_Å": {"Al": [2.48, 2.49, 2.49], "In": [3.23]}, "guest_off_its_site_Å": 0.29, "largest_move_of_a_host_atom_Å": 0.33, "the_cell's_moment_μB": 0, "highest_filled_orbital": {"eV": -0.35, "percent_on_the_guest": 15}, "lowest_empty_orbital": {"eV": 0.67, "percent_on_the_guest": 34}}, "0": {"nearest_atoms_Å": {"Al": [2.47, 2.47, 2.48], "In": [2.75]}, "guest_off_its_site_Å": 0.11, "largest_move_of_a_host_atom_Å": 0.07, "the_cell's_moment_μB": 1, "moment_on_the_guest_μB": 0.32, "highest_filled_orbital": {"eV": -0.22, "percent_on_the_guest": 21}, "lowest_empty_orbital": {"eV": 0.66, "percent_on_the_guest": 29}}, "-1": {"no_atom_moved_in_this_functional": true, "nearest_atoms_Å": {"Al": [2.44, 2.44, 2.44], "In": [2.54]}, "guest_off_its_site_Å": 0.04, "largest_move_of_a_host_atom_Å": 0.1, "the_cell's_moment_μB": 0, "highest_filled_orbital": {"eV": -0.01, "percent_on_the_guest": 24}, "lowest_empty_orbital": {"eV": 2.6, "percent_on_the_guest": 1}}}}, "DD-RSH-CAM": {"moments_and_shares": "Hirshfeld's and Voronoi's, in our DFT code", "nearest_atoms_of_the_replaced_atom_Å": {"Al": [2.47, 2.47, 2.47], "In": [2.61]}, "by_charge": {"+1": {"nearest_atoms_Å": {"Al": [2.49, 2.49, 2.5], "In": [3.11]}, "guest_off_its_site_Å": 0.26, "largest_move_of_a_host_atom_Å": 0.25, "the_cell's_moment_μB": 0, "highest_filled_orbital": {"eV": -0.34, "percent_on_the_guest": 15}, "lowest_empty_orbital": {"eV": 0.7, "percent_on_the_guest": 31}}, "0": {"nearest_atoms_Å": {"Al": [2.47, 2.47, 2.48], "In": [2.75]}, "guest_off_its_site_Å": 0.11, "largest_move_of_a_host_atom_Å": 0.08, "the_cell's_moment_μB": 1, "moment_on_the_guest_μB": 0.32, "highest_filled_orbital": {"eV": -0.21, "percent_on_the_guest": 22}, "lowest_empty_orbital": {"eV": 0.8, "percent_on_the_guest": 29}}, "-1": {"no_atom_moved_in_this_functional": true, "nearest_atoms_Å": {"Al": [2.43, 2.44, 2.44], "In": [2.55]}, "guest_off_its_site_Å": 0.04, "largest_move_of_a_host_atom_Å": 0.1, "the_cell's_moment_μB": 0, "highest_filled_orbital": {"eV": 0.01, "percent_on_the_guest": 24}, "lowest_empty_orbital": {"eV": 2.69, "percent_on_the_guest": 1}}}}}, "structure": {"host": {"relaxed_in": "r²SCAN", "relaxed_by": "our DFT code", "cell": {"a": 5.781}, "sites": [["In", "1a", 0, 0, 0], ["Al", "3c", 0, 0.5, 0.5], ["As", "4e", 0.2605, 0.2605, 0.2605]], "starting_structure": "an ordered model of a disordered alloy, made by putting other elements into a structure from the Materials Project or the Crystallography Open Database and relaxing it with the learned potential PET-OMat"}, "defect_in_r²SCAN": {"supercell_vectors_Å": [[-5.781, -5.781, 5.781], [-5.781, 5.781, 5.781], [-5.781, 0.0, -11.561]], "the_16_nearest_atoms_from_the_guest_by_charge_Å": {"0": [["Al", 1.32, 1.33, -1.6], ["Al", 1.31, -1.62, 1.31], ["Al", -1.64, 1.31, 1.3], ["In", -1.59, -1.55, -1.54], ["As", 2.69, -0.06, 2.7], ["As", -0.08, 2.7, 2.69], ["As", 2.71, 2.72, -0.08], ["As", 2.72, -0.05, -3.08], ["As", -0.07, 2.73, -3.08], ["As", 2.74, -3.09, -0.05], ["As", -3.1, -0.05, 2.74], ["As", -0.05, -3.1, 2.74], ["As", -3.11, 2.75, -0.05], ["As", -0.04, -3.04, -3.04], ["As", -3.08, -3.06, -0.02], ["As", -3.08, -0.03, -3.05]], "-1": [["Al", -1.51, 1.35, 1.34], ["Al", 1.34, -1.53, 1.34], ["Al", 1.35, 1.35, -1.52], ["In", -1.46, -1.47, -1.47], ["As", 2.75, -0.04, 2.75], ["As", -0.04, 2.77, 2.76], ["As", 2.76, 2.76, -0.04], ["As", -3.04, -0.01, 2.74], ["As", 2.75, -0.01, -3.04], ["As", -3.05, 2.76, -0.01], ["As", 2.75, -3.05, -0.02], ["As", -0.01, -3.06, 2.76], ["As", 0.0, 2.76, -3.06], ["As", -3.02, -3.03, -0.05], ["As", -3.03, -0.04, -3.03], ["As", -0.04, -3.04, -3.03]]}}}, "notes": {"on all the methods": ["Charges from +3 to −1 were calculated, in a supercell of 48 atoms whose images lie 10.0 Å apart. There, at one mean-value k-point, away from Γ, VASP relaxed 40 defect structures with PBEsol, and then, with r²SCAN, the best at each charge that the defect held. A relaxation stops, often at its first step in the second functional, once it is predicted to gain under 4 meV more in the first or 8 meV in the second (16 after its first step), and that gain is counted. One that runs out of steps may have up to 50 meV left. The size correction (after Kumagai and Oba) uses a static permittivity of 11.2. Of the structures in PBEsol, 12 began from random distortions, at charges of +1, 0 and −1. Where PBEsol left other forms near the best there, the lowest few were relaxed in r²SCAN too. Last, four in PBEsol began from the best structure of a nearby charge. That stage found no clearly lower state that is counted.", "Only the nearest neighbours are listed, so longer bonds may be left out.", "Every value leaves out spin–orbit coupling, which in r²SCAN narrows the host's gap by 0.10 eV (5%).", "The host was relaxed with its symmetry kept. On a coarser k-mesh that both codes took, VASP's gap with the supercell's PAW files differs from our DFT code's in HSE06 by +0.001 eV (+0.0%), and in DD-RSH-CAM by +0.015 eV (+0.7%).", "DD-RSH-CAM's share of exact exchange comes from the electronic permittivity in r²SCAN, and wasn't made self-consistent. Fitted to the screening in the random-phase approximation on r²SCAN's bands, its inverse range is 1.19 Å⁻¹.", "The search can still miss a lower structure. In 91 settled defects of a random sample, twelve further random starting structures at each charge that they held lowered the least energy at some Fermi level by over 0.1 eV in 11, in r²SCAN's first supercell. The median of those falls was 0.4 eV (17% of the gap), and the largest 1.9 eV. Counting unstable charges too, 27 of 424 states fell by over 0.1 eV. This record's values include no such further random structures.", "To scale any error here, 0.1 eV is 4.6% of this crystal's gap in HSE06. The tests and other runs of ours that the methods' notes cite mostly used earlier builds of the programs."], "on r²SCAN": ["Aligned by the mean electrostatic potential, HSE06's valence-band top lies 0.21 eV below r²SCAN's, and its conduction-band bottom 0.07 eV above r²SCAN's, whose gap is 1.87 eV with the supercell's settings. Unless it is said below, a deep level stays put while those edges move, so its depth changes by that edge's shift.", "With r²SCAN, VASP also relaxed the states that are stable or nearly so in a larger supercell, of 96 atoms whose images lie 14.2 Å apart, and corrected them likewise. That changed their energies by −0.03 eV at 0, +0.01 eV at 0 with the hole trapped and −0.01 eV at −1. One more state was run in that cell, but at a charge of +1, a carrier that was held in the first cell didn't stay localised there by our test, which can be too strict, so its energy is less sure. The results include those changes, while the structures and the relaxation that follows a capture are the first cell's. Any other charge takes the change of the nearest one that was repeated without a trapped carrier. Counting from the valence-band top, the first cell alone gave (0/−1) at 0.47 eV.", "No positive state was found to be stable in the gap (though +1 misses by under 0.01 eV).", "At a charge of −1, it has 3 Al at 2.44 Å and 1 In at 2.55 Å, where As had 3 Al at 2.47 Å and 1 In at 2.61 Å. At a charge of 0, with one unpaired electron and 52% of the atoms' spin on one Ge and one In, it has 3 Al at 2.46 Å and 1 In at 2.70 Å, where As had 3 Al at 2.47 Å and 1 In at 2.61 Å.", "These energies put the crystal 11 meV per atom above its competing phases of other formulas, which is within the functional's error, so it is taken as level with them, which narrows the chemical potentials' range or fixes them.", "At a charge of 0 the defect can capture an electron from the conduction-band bottom, which frees 1.66 eV. The atoms then move, by 1.9 amu^½ Å in mass-weighted distance, and give 0.22 eV to phonons, so the emission peaks at 1.44 eV. Of that relaxation, 0.04 eV is the correction for the cell's size, mostly for the ions' polarisation beyond it. The motion and its forces are only those within the cell. By the forces that set off that motion, the phonons' mean energy is 28 meV, and so the Huang–Rhys factor is 7.7. That makes the band 0.19 eV wide at half its height in the cold, and 0.26 eV at 300 K. The two states' parabolas cross 2.4 eV up, which is the classical barrier to capture without light. Any error in HSE06's gap passes into these energies. Stiff modes rule the phonons' mean energy, so the Huang–Rhys factor is a lower bound. In our tests of an earlier version of this method in GaN, emission peaks were 0.15 to 0.9 eV too low, or 4 to 26% of its gap.", "With the Fermi level at the valence-band top, the formation energy is 2.76 eV at a charge of +3. By these runs that charge is never stable, and in a larger cell the defect may not keep it.", "With the Fermi level less than 0.37 eV below the conduction-band bottom its energy is below zero, so it would form until it had pushed the Fermi level back.", "At a charge of +2, where it isn't stable, the last carriers may be the band's own, which only so small a cell holds near the defect.", "The chemical potentials rest on energies at 0 K in r²SCAN, by our DFT code, of the elements, the host and any competing phases, each relaxed within its symmetry and searched for lower magnetic states in small cells. Those phases were picked from lists of known and predicted crystals by earlier calculations and learned potentials' estimates, so one may have been missed. Unmeasured cells that seem to be only the host with a little of the guest weren't counted."], "on HSE06": ["Our DFT code then relaxed the perfect cell and seven of the defect's structures in HSE06, on the same lattice. The perfect cell's atoms moved by up to 0.01 Å, which gained 0.00 eV, and the defect's structures were given the same moves beforehand. The valence-band top and the gap of 2.15 eV are HSE06's by our DFT code for the crystal's own cell, whose atoms were relaxed likewise, but on a k-mesh and with its symmetry kept. That hardly changed the gap.", "At each structure's end our DFT code searched for a lower electronic state, with the net spin free. The atoms were held in that search, so it can miss a state that is lower only once they have moved. For the states that count it found none more than 0.03 eV lower.", "With r²SCAN, VASP also relaxed the states that are stable or nearly so in a larger supercell, of 96 atoms whose images lie 14.2 Å apart, and corrected them likewise. That changed their energies by −0.03 eV at 0 and −0.01 eV at −1. One more state was run in that cell, but at a charge of +1, a carrier that was held in the first cell didn't stay localised there by our test, which can be too strict, so its energy is less sure. HSE06 wasn't run in that cell, and its energies at those charges are given the same changes. Any other charge takes the change of the nearest one that was repeated without a trapped carrier. Where its own hole is spread and not trapped, that state takes the change of the one without it.", "As the Fermi level rises through the gap, the defect's charge goes from +1 to 0, then −1. (+1/0) lies 0.01 eV above the valence-band top and 2.14 eV below the conduction-band bottom. (0/−1) lies 0.43 eV above the valence-band top and 1.72 eV below the conduction-band bottom.", "Counting from the valence-band top, the study from r²SCAN's energies, in the same gap, has (0/−1) at 0.49 eV.", "At a charge of −1, it has 3 Al at 2.44 Å and 1 In at 2.54 Å, where As had 3 Al at 2.47 Å and 1 In at 2.60 Å. At a charge of 0, with one unpaired electron and 51% of the atoms' spin on one Ge and one In, it has 3 Al at 2.47 Å and 1 In at 2.75 Å, where As had 3 Al at 2.47 Å and 1 In at 2.60 Å. At a charge of +1, it has 3 Al at 2.49 Å and 1 In at 3.23 Å, where As had 3 Al at 2.47 Å and 1 In at 2.60 Å, and lies 0.3 Å off the site.", "The defect's own relaxation in HSE06 gained 0.12 eV at +3, 0.08 eV at +2, 0.05 eV at +1, 0.01 eV at 0 and 0.00 eV at −1.", "At a charge of 0 the defect can capture an electron from the conduction-band bottom, which frees 1.72 eV. The atoms then move, by 2.2 amu^½ Å in mass-weighted distance, and give 0.29 eV to phonons, so the emission peaks at 1.43 eV. Of that relaxation, 0.04 eV is the correction for the cell's size, mostly for the ions' polarisation beyond it. The motion and its forces are only those within the cell. By the forces that set off that motion, the phonons' mean energy is 28 meV, and so the Huang–Rhys factor is 11. That makes the band 0.21 eV wide at half its height in the cold, and 0.30 eV at 300 K. The two states' parabolas cross 1.7 eV up, which is the classical barrier to capture without light. Any error in HSE06's gap passes into these energies. Stiff modes rule the phonons' mean energy, so the Huang–Rhys factor is a lower bound. This hybrid's light, as it's calculated here, wasn't checked against measurement.", "The level (+1/0) lies so near the valence-band top that the charge +1 may not be stable."], "on DD-RSH-CAM": ["Our DFT code then relaxed the perfect cell and seven of the defect's structures in DD-RSH-CAM, on the same lattice. The perfect cell's atoms hardly moved. The valence-band top and the gap of 2.26 eV are DD-RSH-CAM's by our DFT code for the crystal's own cell, whose atoms were relaxed likewise, but on a k-mesh and with its symmetry kept. That hardly changed the gap. DD-RSH-CAM's share of exact exchange falls from 100% at short range to 11% at long range, which is the inverse of the crystal's electronic permittivity, and is half way between at 0.4 Å.", "At each structure's end our DFT code searched for a lower electronic state, with the net spin free. The atoms were held in that search, so it can miss a state that is lower only once they have moved. For the states that count it found none more than 0.03 eV lower.", "With r²SCAN, VASP also relaxed the states that are stable or nearly so in a larger supercell, of 96 atoms whose images lie 14.2 Å apart, and corrected them likewise. That changed their energies by −0.03 eV at 0 and −0.01 eV at −1. One more state was run in that cell, but at a charge of +1, a carrier that was held in the first cell didn't stay localised there by our test, which can be too strict, so its energy is less sure. DD-RSH-CAM wasn't run in that cell, and its energies at those charges are given the same changes. Any other charge takes the change of the nearest one that was repeated without a trapped carrier. Where its own hole is spread and not trapped, that state takes the change of the one without it.", "As the Fermi level rises through the gap, the defect's charge goes from +1 to 0, then −1. (+1/0) lies 0.09 eV above the valence-band top and 2.17 eV below the conduction-band bottom. (0/−1) lies 0.52 eV above the valence-band top and 1.74 eV below the conduction-band bottom.", "Counting from the valence-band top, the study from r²SCAN's energies, in HSE06's gap of 2.2 eV, has (0/−1) at 0.49 eV. That puts (0/−1) 1.66 eV below HSE06's conduction-band bottom.", "At a charge of −1, it has 3 Al at 2.44 Å and 1 In at 2.55 Å, where As had 3 Al at 2.47 Å and 1 In at 2.61 Å. At a charge of 0, with one unpaired electron and 51% of the atoms' spin on one Ge and one In, it has 3 Al at 2.47 Å and 1 In at 2.75 Å, where As had 3 Al at 2.47 Å and 1 In at 2.61 Å. At a charge of +1, it has 3 Al at 2.49 Å and 1 In at 3.11 Å, where As had 3 Al at 2.47 Å and 1 In at 2.61 Å, and lies 0.3 Å off the site.", "The defect's own relaxation in DD-RSH-CAM gained 0.09 eV at +3, 0.06 eV at +2, 0.03 eV at +1, 0.01 eV at 0 and 0.00 eV at −1.", "At a charge of 0 the defect can capture an electron from the conduction-band bottom, which frees 1.74 eV. The atoms then move, by 2.2 amu^½ Å in mass-weighted distance, and give 0.28 eV to phonons, so the emission peaks at 1.46 eV. Of that relaxation, 0.04 eV is the correction for the cell's size, mostly for the ions' polarisation beyond it. The motion and its forces are only those within the cell. By the forces that set off that motion, the phonons' mean energy is 28 meV, and so the Huang–Rhys factor is 10. That makes the band 0.21 eV wide at half its height in the cold, and 0.30 eV at 300 K. The two states' parabolas cross 1.9 eV up, which is the classical barrier to capture without light. Any error in DD-RSH-CAM's gap passes into these energies. Stiff modes rule the phonons' mean energy, so the Huang–Rhys factor is a lower bound. This hybrid's light, as it's calculated here, wasn't checked against measurement.", "The level (+1/0) lies so near the valence-band top that the charge +1 may not be stable."]}, "run_times": ["HSE06 single point, with a search for lower states, in our DFT code, 2 runs (48 atoms): 56 to 124 s each on 8 vCPUs (AMD EPYC).", "HSE06 relaxation, with a search for lower states, in our DFT code, 8 runs (48 atoms): 80 to 825 s each on 8 vCPUs (AMD EPYC, Intel Xeon).", "HSE06 band edges of the host in our DFT code, 2 runs (8 atoms): 7 to 12 s each on 16 vCPUs (AMD EPYC).", "HSE06 relaxation of the host's own cell in our DFT code (8 atoms): 13 s on 8 vCPUs (AMD EPYC).", "DD-RSH-CAM single point, with a search for lower states, in our DFT code, 2 runs (48 atoms): 56 to 121 s each on 8 vCPUs (AMD EPYC).", "DD-RSH-CAM relaxation, with a search for lower states, in our DFT code, 8 runs (48 atoms): 56 to 737 s each on 8 vCPUs (AMD EPYC, Intel Xeon).", "DD-RSH-CAM band edges of the host in our DFT code, 2 runs (8 atoms): 8 to 15 s each on 16 vCPUs (AMD EPYC).", "DD-RSH-CAM relaxation of the host's own cell in our DFT code (8 atoms): 19 s on 8 vCPUs (AMD EPYC).", "HSE06 single point of a reference in our DFT code, 2 runs (2 atoms): 16 to 28 s each on 8 vCPUs (AMD EPYC).", "r²SCAN single point, with a search for lower states, in our DFT code, 3 runs (48 atoms): 37 to 92 s each on 8 vCPUs (AMD EPYC, Intel Xeon).", "r²SCAN single point of a reference in our DFT code, 2 runs (2 atoms): 4 to 5 s each on 8 vCPUs (AMD EPYC).", "G₀W₀ of the host in our DFT code (8 atoms): 47 s on 16 vCPUs (Intel Xeon).", "G₀W₀ of a doped supercell in our DFT code (48 atoms): 40 s on 16 vCPUs (AMD EPYC)."]}